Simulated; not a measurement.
{"property": "core-level binding energies and their shifts (XPS)", "surface": "bare Ir(111)", "species": "Cr(CO)6 (hexacarbonylchromium), after a reaction on the surface. It is split into C4CrO4 (bonded to the surface's Ir) and 2 × CO (bonded to the surface's Ir). Within the adsorbate 2 Cr–C bonds opened.", "structure_from": "r²SCAN+rVV10 in our DFT code relaxed it, after a search with a learned potential. That search was for the whole adsorbate and met this product on the way, so other products may lie lower, and the barrier to it wasn't calculated. In that functional it lies at -4.53 eV from the clean slab and the free adsorbate.", "series": ["Core levels of the products of the adsorption of the metal carbonyls on bare Ir(111), changing the metal", "Core levels of the products of the adsorption of Cr(CO)6 on the close-packed faces of bare metals, changing the metal"], "slab": "The slab was cut from the bulk crystal, with 4 atomic layers. The lowest 2 are held at the bulk's places. Here its cell has 64 Ir, Cr, 6 C and 6 O in all, on 1.02 nm², which makes 0.98 of the added species per nm².", "definition": "A binding energy is the energy that takes one electron out of that atom's core shell, with the other electrons relaxed and the nuclei held, as in the main line of an X-ray photoelectron spectrum (XPS). It counts from the Fermi level. For a shift from a gas, the clean face's work function is added. A shift is this line less the other, so that a positive one is a higher binding energy. Its initial-state part is the change in the depth of the shell's Kohn–Sham level without a hole, and its final-state part is the rest, which is negative where the hole is better screened. Satellites, multiplets and vibrations are left out.", "method": "Plane-wave PAW DFT in VASP 6.6.1, in r²SCAN, RPBE and PBEsol, all on that one structure, with a cutoff of 450 eV, real-space projectors, Gaussian smearing of 0.15 eV, a shifted 3×3 mesh, and the Coulomb kernel cut off across the vacuum. The PAW files are Ir, Cr_sv, C and O. Each energy is the difference of two self-consistent total energies, with and without the hole (ΔSCF). The hole is spherical and has no spin, and the rest of the core is frozen. The runs have no spin. The electron goes to the Fermi level. Our own classical correction, for a charge and its mirror image with the calculated dipole, takes out the repulsion of the hole's periodic images. Charges are Bader's, from critic2, and count the hole's own. They're only a rough guide to a shift, since a hole makes its atom's basin swell, and the border between two atoms of one element moves easily. So a species' gain of Bader electrons overstates what the hole draws from the slab, most of all where its atom is bonded to the surface. A bond here is a distance within about 0.4 Å of the sum of two covalent radii.", "scale": "The calculation gives only differences, so each functional is made to match one measured line of each element, which no shift depends on: Cr 2p3/2 at 574.26 eV from the Fermi level in chromium (as given by NIST Technical Note 1289); C 1s at 290.84 eV in CH4 gas (as given by Wang and Chong, 2025); O 1s at 539.9 eV in H2O gas (as given by Ozaki et al., 2016); Ir 4f7/2 at 60.8 eV from the Fermi level in iridium (as given by the X-Ray Data Booklet).", "known_errors": "Our lab check was on faces of metals, clean and with atoms or small molecules. r²SCAN missed 19 measured shifts of the substrate's own top atoms by 0.07 eV on average, or 20% of their mean size (RPBE by 0.06 eV and PBEsol by 0.06 eV), and by 0.1 at most, and had the right sign in 15 of the 15 of 0.2 eV or more. It missed 34 binding energies by 0.20 eV on average, or 0.05% (RPBE by 0.26 eV and PBEsol by 0.27 eV), and by 0.7 at most. In a change of those from one species or surface to another it missed by 0.29 eV, or 23% of the changes' mean size. That met our own marks. It had no case like this one, with such a species on this sort of substrate, so these values' errors may be larger. A transition metal's own line in a compound is less sure: r²SCAN missed 6 measured shifts of Ti, Cr, Fe and Co between gases by 0.45 eV on average, or 18% (HSE06 by 0.30 eV). The scale of Cr is set in a metallic crystal, and carries over to other materials less well. On such scales r²SCAN's binding energies of gases were off from measurements by -0.1 to +0.1 eV for Sn, -1.2 to -0.3 eV for Ti, -1.1 to -0.3 eV for Cr, +0.3 to +0.4 eV for Fe and +0.2 to +0.9 eV for Co (at most 0.3%), and no other element was tested. A distance between such a line and another element's has that error too, and shifts between like compounds should be surer. On the molecules by which we chose the PAW files, r²SCAN's shifts differed on average from those of all-electron PySCF, whose whole core relaxes, by 0.07 eV for Cr (1%; 2 molecules; 0.01 eV in the final-state part alone), 0.05 eV for C (1%; 10 molecules; 0.03 eV in the final-state part alone) and 0.03 eV for O (2%; 8 molecules; 0.05 eV in the final-state part alone). No all-electron calculation has tested the frozen core of Ir. In tests on Al, Cu or Ru, a line moved by 0.02 eV on average and 0.07 at most with the holes twice as far apart, at the same coverage (6 holes, in PBEsol); by 0.01 eV on average and 0.02 at most with a finer k-mesh (6 holes, in PBEsol); by 0.04 eV on average and 0.14 at most with a cutoff of 600 eV and exact projectors (6 holes, in r²SCAN). At the top of a tall species the holes' distance moved one by 0.11 eV. No thicker slab of a metal was tested. No shift of a surface species from a free molecule was checked against measurements, and such a one also has the error of the face's vacuum level. The lines are for this coverage, and include the field of the species in the other cells. In three PBEsol tests outside metals, a quarter of the coverage moved a line by 0.14 to 0.37 eV, or 14 to 27% of the species' change to the vacuum level. A line also depends on its structure: bonds 0.02 Å shorter moved one molecule's Hf 4f by 0.22 eV.", "substrate": {"about": "Its own lines are of a hole in a supercell of 64 atoms of the bulk crystal, at the slab's calculated lattice. The scales' crystals have lattices of their own, so even a pure metal's line can differ a little from the one that sets its scale.", "binding_energy_eV": {"Ir 4f7/2": {"r²SCAN": 60.81, "RPBE": 60.81, "PBEsol": 60.81}}, "clean_face's_work_function_eV": {"r²SCAN": 5.56, "RPBE": 5.35, "PBEsol": 5.64}, "work_function_with_the_species_in_r²SCAN_eV": 6.01}, "lines": [{"line": "Cr 2p3/2", "atom": "Cr1", "which_is": "Cr in C4CrO4, bonded to 4 C, and to 3 Ir of the surface", "atoms_like_it_with_itself": 1, "bond_lengths_ang": {"C": [1.85, 1.87, 1.88, 2.0], "surface Ir": [2.47, 2.57, 2.8]}, "height_over_the_clean_face's_outermost_heavy_atom_ang": 2.1, "binding_energy_eV": {"r²SCAN": 573.78, "RPBE": 573.84, "PBEsol": 573.8}, "shifts": [{"from": "free Cr(CO)6's Cr bonded to 6 C", "eV": {"r²SCAN": -2.32, "RPBE": -2.4, "PBEsol": -2.25}, "initial-state_part_in_r²SCAN_eV": 0.41, "final-state_part_in_r²SCAN_eV": -2.73}], "in_r²SCAN": {"bader_charge_without_and_with_the_hole_e": [1.15, 0.88], "species'_gain_of_bader_electrons_with_the_hole": 1.01, "correction_for_the_hole's_images_already_included_eV": 0.0}}, {"line": "C 1s", "atom": "C2", "which_is": "C in CO, bonded to O, and to Ir of the surface", "atoms_like_it_with_itself": 2, "bond_lengths_ang": {"O": [1.15], "surface Ir": [1.84]}, "height_over_the_clean_face's_outermost_heavy_atom_ang": 2.1, "binding_energy_eV": {"r²SCAN": 286.14, "RPBE": 285.96, "PBEsol": 286.15}, "shifts": [{"from": "free Cr(CO)6's C bonded to O and Cr", "eV": {"r²SCAN": -1.86, "RPBE": -1.91, "PBEsol": -1.77}, "initial-state_part_in_r²SCAN_eV": 0.57, "final-state_part_in_r²SCAN_eV": -2.43}], "in_r²SCAN": {"bader_charge_without_and_with_the_hole_e": [1.01, 0.32], "species'_gain_of_bader_electrons_with_the_hole": 1.12, "correction_for_the_hole's_images_already_included_eV": 0.0}}, {"line": "O 1s", "atom": "O3", "which_is": "O in C4CrO4, bonded to C", "atoms_like_it_with_itself": 1, "bond_lengths_ang": {"C": [1.17]}, "height_over_the_clean_face's_outermost_heavy_atom_ang": 2.8, "binding_energy_eV": {"r²SCAN": 530.76, "RPBE": 530.75, "PBEsol": 530.84}, "shifts": [{"from": "free Cr(CO)6's O bonded to C", "eV": {"r²SCAN": -3.59, "RPBE": -3.57, "PBEsol": -3.42}, "initial-state_part_in_r²SCAN_eV": -0.83, "final-state_part_in_r²SCAN_eV": -2.76}], "in_r²SCAN": {"bader_charge_without_and_with_the_hole_e": [-1.14, -0.74], "species'_gain_of_bader_electrons_with_the_hole": 0.86, "correction_for_the_hole's_images_already_included_eV": -0.01}}, {"line": "O 1s", "atom": "O4", "which_is": "O in C4CrO4, bonded to C", "atoms_like_it_with_itself": 3, "bond_lengths_ang": {"C": [1.15]}, "height_over_the_clean_face's_outermost_heavy_atom_ang": 3.2, "binding_energy_eV": {"r²SCAN": 531.72, "RPBE": 531.67, "PBEsol": 531.74}, "shifts": [{"from": "free Cr(CO)6's O bonded to C", "eV": {"r²SCAN": -2.63, "RPBE": -2.65, "PBEsol": -2.51}, "initial-state_part_in_r²SCAN_eV": -0.19, "final-state_part_in_r²SCAN_eV": -2.44}], "in_r²SCAN": {"bader_charge_without_and_with_the_hole_e": [-1.15, -0.73], "species'_gain_of_bader_electrons_with_the_hole": 0.88, "range_of_the_like_atoms'_initial-state_shifts_from_this_one_eV": [-0.24, 0.13], "correction_for_the_hole's_images_already_included_eV": -0.01}}, {"line": "C 1s", "atom": "C5", "which_is": "C in C4CrO4, bonded to O and Cr, and to Ir of the surface", "atoms_like_it_with_itself": 1, "bond_lengths_ang": {"O": [1.17], "Cr": [2.0], "surface Ir": [2.06]}, "height_over_the_clean_face's_outermost_heavy_atom_ang": 2.2, "binding_energy_eV": {"r²SCAN": 285.31, "RPBE": 285.22, "PBEsol": 285.42}, "shifts": [{"from": "free Cr(CO)6's C bonded to O and Cr", "eV": {"r²SCAN": -2.69, "RPBE": -2.64, "PBEsol": -2.5}, "initial-state_part_in_r²SCAN_eV": 0.16, "final-state_part_in_r²SCAN_eV": -2.85}], "in_r²SCAN": {"bader_charge_without_and_with_the_hole_e": [0.8, 0.13], "species'_gain_of_bader_electrons_with_the_hole": 1.02, "correction_for_the_hole's_images_already_included_eV": 0.0}}, {"line": "C 1s", "atom": "C6", "which_is": "C in C4CrO4, bonded to O and Cr", "atoms_like_it_with_itself": 3, "bond_lengths_ang": {"O": [1.14], "Cr": [1.87]}, "height_over_the_clean_face's_outermost_heavy_atom_ang": 3.7, "binding_energy_eV": {"r²SCAN": 285.31, "RPBE": 285.16, "PBEsol": 285.36}, "shifts": [{"from": "free Cr(CO)6's C bonded to O and Cr", "eV": {"r²SCAN": -2.69, "RPBE": -2.71, "PBEsol": -2.56}, "initial-state_part_in_r²SCAN_eV": -0.03, "final-state_part_in_r²SCAN_eV": -2.66}], "in_r²SCAN": {"bader_charge_without_and_with_the_hole_e": [0.93, 0.31], "species'_gain_of_bader_electrons_with_the_hole": 0.93, "range_of_the_like_atoms'_initial-state_shifts_from_this_one_eV": [-0.17, 0.06], "correction_for_the_hole's_images_already_included_eV": -0.01}}, {"line": "O 1s", "atom": "O7", "which_is": "O in CO, bonded to C", "atoms_like_it_with_itself": 2, "bond_lengths_ang": {"C": [1.15]}, "height_over_the_clean_face's_outermost_heavy_atom_ang": 3.2, "binding_energy_eV": {"r²SCAN": 532.06, "RPBE": 532.04, "PBEsol": 532.11}, "shifts": [{"from": "free Cr(CO)6's O bonded to C", "eV": {"r²SCAN": -2.29, "RPBE": -2.28, "PBEsol": -2.15}, "initial-state_part_in_r²SCAN_eV": -0.07, "final-state_part_in_r²SCAN_eV": -2.22}], "in_r²SCAN": {"bader_charge_without_and_with_the_hole_e": [-1.1, -0.69], "species'_gain_of_bader_electrons_with_the_hole": 0.97, "correction_for_the_hole's_images_already_included_eV": -0.01}}, {"line": "Ir 4f7/2", "atom": "Ir8", "which_is": "surface Ir bonded to 9 Ir, and to C and Cr of the species", "atoms_like_it_with_itself": 1, "bond_lengths_ang": {"Ir": "2.70 to 2.82", "species C": [2.06], "species Cr": [2.57]}, "height_over_the_clean_face's_outermost_heavy_atom_ang": 0.2, "binding_energy_eV": {"r²SCAN": 60.66, "RPBE": 60.66, "PBEsol": 60.65}, "shifts": [{"from": "the substrate's own line", "eV": {"r²SCAN": -0.15, "RPBE": -0.15, "PBEsol": -0.16}, "initial-state_part_in_r²SCAN_eV": -0.32, "final-state_part_in_r²SCAN_eV": 0.17}], "in_r²SCAN": {"bader_charge_without_and_with_the_hole_e": [-0.06, -0.21], "correction_for_the_hole's_images_already_included_eV": 0.0}}, {"line": "Ir 4f7/2", "atom": "Ir9", "which_is": "surface Ir bonded to 9 Ir, and to Cr of the species", "atoms_like_it_with_itself": 2, "bond_lengths_ang": {"Ir": "2.68 to 2.74", "species Cr": [2.8]}, "height_over_the_clean_face's_outermost_heavy_atom_ang": 0.0, "binding_energy_eV": {"r²SCAN": 60.38, "RPBE": 60.39, "PBEsol": 60.41}, "shifts": [{"from": "the substrate's own line", "eV": {"r²SCAN": -0.43, "RPBE": -0.42, "PBEsol": -0.4}, "initial-state_part_in_r²SCAN_eV": -0.44, "final-state_part_in_r²SCAN_eV": 0.01}], "in_r²SCAN": {"bader_charge_without_and_with_the_hole_e": [-0.1, -0.25], "range_of_the_like_atoms'_initial-state_shifts_from_this_one_eV": [0.0, 0.07], "correction_for_the_hole's_images_already_included_eV": 0.0}}, {"line": "Ir 4f7/2", "atom": "Ir10", "which_is": "surface Ir bonded to 9 Ir, and to C of the species", "atoms_like_it_with_itself": 2, "bond_lengths_ang": {"Ir": "2.71 to 2.86", "species C": [1.84]}, "height_over_the_clean_face's_outermost_heavy_atom_ang": 0.2, "binding_energy_eV": {"r²SCAN": 61.1, "RPBE": 61.06, "PBEsol": 61.03}, "shifts": [{"from": "the substrate's own line", "eV": {"r²SCAN": 0.29, "RPBE": 0.25, "PBEsol": 0.23}, "initial-state_part_in_r²SCAN_eV": -0.05, "final-state_part_in_r²SCAN_eV": 0.34}], "in_r²SCAN": {"bader_charge_without_and_with_the_hole_e": [0.09, -0.07], "correction_for_the_hole's_images_already_included_eV": 0.0}}], "agreement_of_the_functionals": {"shifts_whose_sign_they_agree_on": 10, "shifts_whose_sign_they_disagree_on": 0, "their_mean_span": "0.12 eV, or 6% of the shifts' mean size"}, "clean_face's_top_atoms'_binding_energies_in_r²SCAN_eV": ["Ir bonded to 9 Ir, 0.0 Å deep: 60.34", "Ir bonded to 12 Ir, 2.2 Å deep: 60.96"], "structure": {"about": "In Å, with z along the outward normal. The atoms with lines are numbered, and the rest of the species and the slab's nearest atoms follow.", "cell_ang": [[10.844, 0.0, 0.0], [-5.422, 9.391, 0.0], [0.0, 0.0, 22.0]], "atoms": ["Cr1 0.00 0.00 0.00", "C2 -3.90 -4.20 -0.07", "O3 2.89 0.71 0.69", "O4 -2.77 -0.48 1.10", "C5 1.93 0.50 0.04", "C6 0.12 0.96 1.60", "O7 -3.91 -4.21 1.07", "Ir8 1.56 0.49 -1.98", "Ir9 0.16 -1.85 -2.09", "Ir10 -3.90 -4.19 -1.91", "C -1.74 -0.31 0.62", "O 0.20 1.56 2.57", "C 0.47 -1.62 0.77", "O 0.76 -2.60 1.29", "C -2.58 2.90 -0.09", "O -2.58 2.92 1.06", "Ir -2.56 2.86 -1.92", "Ir -1.20 0.48 -2.10", "Ir 1.51 -4.17 -2.15", "Ir -1.17 -4.19 -2.14", "Ir 4.26 0.50 -2.16", "Ir -1.19 -1.06 -4.30", "Ir 0.16 -3.41 -4.30", "Ir 1.51 -1.06 -4.30", "Ir -2.56 -1.84 -2.15", "Ir 2.90 -1.86 -2.15", "Ir 2.89 2.85 -2.16", "Ir -5.25 -6.55 -2.12", "Ir -5.26 -1.83 -2.15", "Ir -6.63 -4.18 -2.15", "Ir 2.86 1.28 -4.31", "Ir 0.15 1.28 -4.29", "Ir -2.56 -3.42 -4.30", "Ir -3.92 -5.76 -4.29", "Ir -5.25 -3.43 -4.30", "Ir 5.56 2.84 -2.14", "Ir 6.94 0.49 -2.16"]}, "run_times": ["the ground state of a slab in VASP, in PBEsol and then RPBE and then r²SCAN (77 atoms): 3,967 s on 16 vCPUs (Intel Xeon).", "a core hole of a slab in VASP, in PBEsol and then RPBE and then r²SCAN, 10 runs (77 atoms): 1,695 to 3,792 s each on 16 vCPUs (AMD EPYC, Intel Xeon)."]}